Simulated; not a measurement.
{"formula": "LaPd4Zn2Al", "space_group": "R-3m", "property": "Bader charges", "method": {"name": "r²SCAN, with Bader's analysis of the density", "program": "our DFT code", "known_error": "In our tests on over 100 crystals, our DFT code's and VASP's mean charges of an element differed by 0.01 e in the median, and by about 0.3 e at most, in perchlorates, where our DFT code's match a calculation with all the electrons."}, "notes": ["Sites are numbered by element in the order of the structure's list, and are given only where an element's atoms differ by 0.05 e or more.", "A Bader charge is not an oxidation state: in a salt it's usually smaller, and in an alloy it also counts how the atoms share the space.", "Our own script averages the atoms' charges, and gives any maximum of the density on a bond between two like atoms of a non-metal or metalloid to those atoms.", "Electrons between the atoms, as in an electride, count as an atom's unless the density has a maximum there."], "values": {"mean_charges_e": {"La": 1.54, "Pd": -1.01, "Zn": 0.31, "Al": 1.86}, "charges_of_unlike_sites_e": {"Pd1": -0.92, "Pd2": -1.09}, "mean_basin_volumes_Å3": {"La": 22.6, "Pd": 20.8, "Zn": 13.3, "Al": 6.3}}, "structure": {"cell": {"a": 4.279, "c": 26.267}, "sites": [["La", "3a", 0, 0, 0], ["Pd", "6c", 0, 0, 0.1345], ["Pd", "6c", 0, 0, 0.4049], ["Zn", "6c", 0, 0, 0.2369], ["Al", "3b", 0, 0, 0.5]], "relaxed_in": "r²SCAN", "starting_structure": "a calculated one from the Alexandria database"}, "ground_state": {"method": "r²SCAN", "program": "our DFT code", "energy_above_hull_meV_per_atom": 56, "magnetic_order": "none"}, "run_times": {"this_property": ["Our DFT code, r²SCAN single point with Bader charges (8 atoms, 722 k-points): 32 s on 4 vCPUs (AMD EPYC)."]}}